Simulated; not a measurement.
{"formula": "MgZnTe2", "space_group": "P-4m2", "property": "point defect", "of": {"defect": "F on Te's site"}, "method": {"name": "r²SCAN+rVV10 supercell at one k-point, searched from several starting structures in PBEsol, corrected for its size, and set against HSE06's band edges", "program": "VASP 6.6.1, with our DFT code for the band edges and the permittivity, and pydefect 0.10.1 for the correction"}, "notes": ["Charges from +1 to −3 were calculated, in a supercell of 48 atoms whose images lie 11.7 Å apart. There, at one mean-value k-point, away from Γ, VASP relaxed 19 defect structures with PBEsol, and then, with r²SCAN+rVV10, the best at each charge that the defect held. A relaxation stops, often at its first step in the second functional, once it is predicted to gain under 4 meV more in the first or 8 meV in the second, and that gain is counted. One that runs out of steps may have up to 50 meV left. The size correction (after Kumagai and Oba) uses a static permittivity of 8.6 to 8.8 by axis.", "F₂ is taken as no richer than at 1000 K and 1 bar, and all else is at 0 K.", "The remaining notes are on the crystal's structure and ground state.", "The gap in r²SCAN+rVV10 is typically 20 to 30% too narrow, by our tests.", "With spin–orbit coupling a gap in r²SCAN+rVV10 is usually too narrow, so it needn't be nearer the real one than the gap without."], "caution": "Some of these results are doubtful; see the notes after them.", "values": {"host_band_gap_eV": 2.54, "stable_charges": [1, -1], "transition_levels": [{"charges": "+1/-1", "above_valence_band_eV": 1.74, "below_conduction_band_eV": 0.8}], "formation_energy_with_fermi_level_at_valence_band_top_eV": {"+1": 0.29, "-1": 3.78, "-2": 6.75, "-3": 9.74}, "formation_energy_with_fermi_level_in_mid_gap_eV": 1.57, "growth_for_these_energies": {"favours_the_defect": "most", "chemical_potentials_from_elements_at_0_K_eV": {"F": -5.31, "Te": -1.07}, "in_equilibrium_with": ["the phases into which the crystal would decompose, in its place", "elemental Zn", "solid MgTe from the Materials Project", "solid ZnTe from the Materials Project", "solid MgF₂ from the Materials Project"]}}, "structure": {"cell": {"a": 4.409, "c": 6.319}, "sites": [["Mg", "1a", 0, 0, 0], ["Zn", "1c", 0.5, 0.5, 0.5], ["Te", "2g", 0, 0.5, 0.2651]], "relaxed_in": "r²SCAN+rVV10", "starting_structure": "a calculated one, made by putting other elements into a structure from the Materials Project or the Crystallography Open Database and relaxing it with the learned potential PET-OMat"}, "ground_state": {"method": "r²SCAN+rVV10", "program": "our DFT code", "energy_above_hull_meV_per_atom": 21, "magnetic_order": "none"}, "notes_on_the_results": {"notes": ["Aligned by the mean electrostatic potential, HSE06's valence-band top lies 0.27 eV below r²SCAN+rVV10's, and its conduction-band bottom 0.17 eV above r²SCAN+rVV10's, whose gap is 2.11 eV with the supercell's settings. These values leave out spin–orbit coupling, which narrows the ground state's gap by 0.26 eV. Unless it is said below, a deep level stays put while those edges move, so its depth changes by that edge's shift.", "The level (+1/−1) takes more than one electron at once (negative U), and there the charge 0 lies 0.26 eV higher with its electron self-trapped (and its self-interaction taken out).", "At a charge of +1, it has 2 Mg at 1.90 Å, where Te had 2 Zn at 2.66 Å and 2 Mg at 2.77 Å (of which 2 Zn are now 4.03 to 4.29 Å away), and lies 1.1 Å off the site, and 2 Zn atoms have moved 0.7 to 0.8 Å away from the defect's site. At a charge of −1, it has 2 Mg at 1.89 Å, where Te had 2 Zn at 2.66 Å and 2 Mg at 2.77 Å (of which 2 Zn are now 3.36 to 3.39 Å away), and lies 1.5 Å off the site, and 2 Zn atoms have moved 1.0 Å off their sites.", "These energies put the crystal 21 meV per atom above its competing phases of other formulas, which is within the functional's error, so it is taken as level with them, which narrows the chemical potentials' range or fixes them.", "The following capture's numbers are only for information, and aren't settled, since one of its two states is never stable. At a charge of 0 the defect can capture a hole from the valence-band top, which frees 2.00 eV. The atoms then move, by 8.5 amu^½ Å in mass-weighted distance, and give 0.92 eV to phonons, so the emission peaks at 1.08 eV. Of that relaxation, 0.08 eV is the correction for the cell's size, mostly for the ions' polarisation beyond it. The motion and its forces are only those within the cell. By the forces that set off that motion, the phonons' mean energy is 17 meV, and so the Huang–Rhys factor is 56. That makes the band 0.29 eV wide at half its height in the cold, and 0.52 eV at 300 K. The two states' parabolas cross 0.32 eV up, which is the classical barrier to capture without light. Any error in HSE06's gap passes into these energies. This capture is at the level (+1/0), 2.00 eV above the valence-band top and 0.54 eV below the conduction-band bottom. That isn't among the levels above, since the state at a charge of 0 misses being stable by 0.26 eV where it comes nearest. In that state the electron traps itself. 45% of its orbital is on one Zn, with 33% in all on three Te nearby. The Zn's 3 bonds to Te, of 2.58 Å, lengthen by 0.16 Å. The Zn moves 0.96 Å relative to those neighbours.", "With the Fermi level at the valence-band top, the formation energy is 2.30 eV at a charge of 0. By these runs that charge is never stable.", "The size correction reaches 2.1 eV, so the energy at a charge of −3 is less sure. Only the nearest neighbours are listed, so longer bonds may be left out. HSE06 often makes so wide a gap too narrow, by a few tenths of an eV or, in the widest, by over 2 eV, so levels may lie further from one edge or both than is given, and one just inside the true gap may be missed. The edges' error also passes into the formation energies of charged states, and of those with a shallow or localised carrier.", "The remaining notes are on the crystal's structure and ground state.", "Another structure of this formula, one from Alexandria in space group I-42d, lies 6 meV per atom below the crystal."], "on_the_method": {"known_error": "Twenty donors' levels were 0.15 eV from measured ones on average, but the seven deeper than 0.1 eV were 0.4 off and the worst 1.4; formation energies were 0.5 eV off for Schottky and Frenkel pairs, nearly all in halides, and a like calculation of neutral oxygen vacancies was 0.8 eV off."}}, "run_times": {"this_property": ["Our DFT code, r²SCAN single point, 2 runs (4 atoms): 5 s (72 k-points) and 7 s (294 k-points) on 4 vCPUs (AMD EPYC).", "Our DFT code, r²SCAN single point with band energies, 2 runs (4 atoms, 72 k-points): 5 s (bands at 10 k-points) and 9 s (bands at 63 k-points) on 4 vCPUs (AMD EPYC).", "Our DFT code, HSE06 single point with band energies (4 atoms, 72 k-points, bands at 2 k-points): 29 s on 16 vCPUs (AMD EPYC).", "Our DFT code, r²SCAN single point with band energies (4 atoms, 245 k-points, bands at 4 k-points): 4 s on 4 vCPUs (Intel Xeon 6975P-C).", "Our DFT code, r²SCAN DFPT Γ-point phonons, permittivity and Born charges with their ground state (4 atoms, 108 k-points, 256-point k-mesh for the density and further k-points of its own for the field's response): 42 s on 4 vCPUs (Intel Xeon 6975P-C).", "pydefect, finite-size charge corrections, 24 runs: 2 to 3 s each on 4 vCPUs (AMD EPYC), summing to 64 s.", "Its runs, timed or not, include those on the perfect crystal, and any on an element, but not those behind its hull of competing phases."]}}